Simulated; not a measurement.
{"formula": "WTeSe", "space_group": "P-6m2", "property": "effective masses", "method": {"name": "r²SCAN+rVV10 without spin–orbit coupling or phonons, as the bare bands' conductivity masses, averaged over each edge's carriers at 300 K", "program": "The DFT code and BoltzTraP2 26.3.1", "known_error": "In our tests against HSE06 with spin–orbit coupling, r²SCAN's mean masses were 8% off for the electrons of 12 semiconductors and 13% off for the holes of nine, which were mostly too light."}, "notes": ["A carrier's mass is the harmonic mean over directions.", "The distance to the next band is the least at one k-point, among the states within 0.1 eV of the edge.", "Spin–orbit coupling on its heavy atoms can change the masses markedly.", "Values are capped at 50 mₑ. A heavier mass is only rough, and the interpolation's noise can make it far too light.", "The remaining notes are on the crystal's structure and ground state.", "The ground state's two gaps alone don't show whether spin–orbit coupling has inverted the bands.", "Without spin–orbit coupling, a narrow gap in r²SCAN+rVV10 of a compound of Sb, Te, Hg or Tl can be too wide as well as too narrow.", "With spin–orbit coupling a gap in r²SCAN+rVV10 is usually too narrow, unless the bands are inverted, so it needn't be nearer the real one than the gap without."], "structure": {"cell": {"a": 3.412, "c": 13.705}, "sites": [["W", "1a", 0, 0, 0], ["W", "1d", "1/3", "2/3", 0.5], ["Te", "2g", 0, 0, 0.365], ["Se", "2h", "1/3", "2/3", 0.1188]], "relaxed_in": "r²SCAN+rVV10", "starting_structure": "a calculated one from the Alexandria database"}, "values": {"electron_mass_mₑ": 0.47, "electron_masses_by_direction_mₑ": {"in the ab plane": 0.31, "along c": "over 50"}, "electron_density_of_states_mass_mₑ": 1.5, "effective_density_of_conduction_states_at_300_K_per_cm3": 4.7e+19, "conduction_bottom_at": "K", "distance_to_the_next_conduction_band_eV": 0.96, "hole_mass_mₑ": 0.79, "hole_masses_by_direction_mₑ": {"in the ab plane": 0.55, "along c": 7.6}, "hole_density_of_states_mass_mₑ": 1.5, "effective_density_of_valence_states_at_300_K_per_cm3": 4.5e+19, "valence_top_at": "K", "distance_to_the_next_valence_band_eV": 0.68}, "ground_state": {"method": "r²SCAN+rVV10", "program": "dft", "energy_above_hull_meV_per_atom": 49, "magnetic_order": "none"}, "notes_on_the_results": {"notes": ["Electrons, whose edge lies at K: 0.31 mₑ in the ab plane and over 39000 along c, with a harmonic mean of 0.47. Their density-of-states mass, with all bands and valleys, is 1.53 mₑ. At the edge's own wavevector, the next band lies 1.02 eV higher. Among the states within 0.1 eV of the edge, that vertical distance falls to about 0.96 eV.", "The remaining notes are on the crystal's structure and ground state.", "Another structure of this formula, one from Alexandria in space group C2/m, lies 34 meV per atom below the crystal."]}, "run_times": {"this_property": ["r²SCAN+rVV10 single point with band energies, 5 runs (6 atoms, 243 k-points): from 9 s (bands at 38 k-points) to 20 s (bands at 100 k-points) on 4 vCPUs (AMD EPYC), summing to 73 s.", "r²SCAN+rVV10 single point with band energies, 2 runs (6 atoms, 243 k-points, bands at 320 k-points): 12 s each on 16 vCPUs (AMD EPYC).", "BoltzTraP2, band interpolation and Boltzmann transport (6 atoms, 3 bands, 269 irreducible k-points): 22 s on 4 vCPUs (AMD EPYC).", "Together these used 13 vCPU-minutes."]}}